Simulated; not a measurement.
{"formula": "Rb2CuVSe4", "space_group": "Fddd", "property": "effective masses", "method": {"name": "r²SCAN+rVV10 without spin–orbit coupling or phonons, as the bare bands' conductivity masses, averaged over each edge's carriers at 300 K", "program": "The DFT code and BoltzTraP2 26.3.1"}, "notes": ["A carrier's mass is the harmonic mean over directions.", "The distance to the next band is the least at one k-point, among the states within 0.1 eV of the edge.", "Coordinates of k are in the reciprocal axes of the conventional cell.", "The remaining notes are on the crystal's structure and ground state.", "r²SCAN+rVV10 puts Cu's and Ag's filled d levels too high, so such a compound's gap is typically 0.6 to 1.1 eV too narrow, and can close."], "caution": "Some of these results are doubtful; see the notes after them.", "structure": {"origin_choice": 2, "cell": {"a": 5.617, "b": 13.627, "c": 23.973}, "sites": [["Rb", "16g", 0.125, 0.125, 0.4451], ["Cu", "8a", 0.125, 0.125, 0.125], ["V", "8b", 0.125, 0.125, 0.625], ["Se", "32h", 0.1096, 0.2775, 0.9305]], "relaxed_in": "r²SCAN+rVV10", "starting_structure": "a calculated one, made by putting other elements into a structure from the Materials Project or the Crystallography Open Database and relaxing it with the learned potential PET-OMat"}, "values": {"electron_mass_mₑ": 3.2, "electron_masses_by_direction_mₑ": {"along a": 1.8, "along b": 3.4, "along c": 15}, "electron_density_of_states_mass_mₑ": 4.5, "effective_density_of_conduction_states_at_300_K_per_cm3": 2.4e+20, "conduction_bottom_at": "near k = (0, 0, 0.67)", "distance_to_the_next_conduction_band_eV": 0.0, "hole_mass_mₑ": 1.8, "hole_masses_by_direction_mₑ": {"along a": 0.77, "along b": 2.9, "along c": 21}, "hole_density_of_states_mass_mₑ": 4.9, "effective_density_of_valence_states_at_300_K_per_cm3": 2.7e+20, "valence_top_at": "near k = (0.49, 0, 0)", "distance_to_the_next_valence_band_eV": 0.0}, "ground_state": {"method": "r²SCAN+rVV10", "program": "dft", "energy_above_hull_meV_per_atom": 0, "magnetic_order": "none"}, "notes_on_the_results": {"on_the_method": {"known_error": "We have no test on bands as narrow as its electrons', whose masses depend strongly on the functional, and whose real carriers often hop as small polarons, while in our tests the holes' masses of nine semiconductors were 13% off HSE06's."}}, "run_times": {"this_property": ["r²SCAN+rVV10 single point with band energies, 5 runs (16 atoms, 20 k-points): from 21 s (bands at 40 k-points) to 83 s (bands at 320 k-points) on 16 vCPUs (Intel Xeon), summing to 4.2 min.", "r²SCAN+rVV10 single point with band energies (16 atoms, 20 k-points, bands at 2 k-points): 24 s on 4 vCPUs (Intel Xeon).", "BoltzTraP2, band interpolation and Boltzmann transport (16 atoms, 11 bands, 477 irreducible k-points): 4 s on 4 vCPUs (AMD EPYC).", "Together these used 69 vCPU-minutes."]}}